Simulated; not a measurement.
{"formula": "ZrTiO4", "space_group": "I4_1/a", "property": "infrared spectrum", "method": {"name": "r²SCAN, from the harmonic vibrations at Γ and the Born charges", "program": "dft", "known_error": "In our tests of r²SCAN on 200 measured infrared and Raman lines of 41 crystals, half of the frequencies were within 1.6% and nine in ten within 7%, soft ones worst, but no intensity was compared with a measurement."}, "notes": ["By symmetry, the optical modes are 3Ag + 5Bg + 5Eg, seen in Raman spectra alone; 4Au + 4Eu, seen in infrared spectra alone; and 3Bu, seen in neither.", "Only a few kinds of bond are examined in naming a mode's motion, so it may also stretch others.", "The lines are at their harmonic, transverse frequencies. Stability away from Γ wasn't calculated. Intensities are areas, averaged over directions and for a mole of the formula as it's written. A relative one has the largest as 100, and is null where symmetry forbids the line. Brackets give the direction of the field that is absorbed. Only the main shares of the kinetic energy are given.", "The remaining notes are on the crystal's structure and ground state.", "In a wide-gap oxide of Ti, V, Nb, Ta, Mo or W, the gap in r²SCAN is typically 0 to 15% below the measured edge of absorption, by our tests."], "values": {"infrared_active_lines": 8, "strongest_line_cm-1": 583, "its_intensity_km_per_mol": 3290, "total_intensity_km_per_mol": 8758, "highest_polar_longitudinal_frequency_cm-1": 839, "lines": [{"frequency_cm-1": 134, "symmetry": "Au (∥ c)", "relative_intensity": 1, "raman_active": false, "kinetic_energy": "O 49%, Ti 41%", "motion": "bends TiO₄ groups"}, {"frequency_cm-1": 137, "symmetry": "Eu (⊥ c)", "relative_intensity": 26, "raman_active": false, "kinetic_energy": "O 86%", "motion": "bends TiO₄ groups"}, {"frequency_cm-1": 152, "symmetry": "Bg", "relative_intensity": null, "raman_active": true, "kinetic_energy": "Ti 48%, O 31%, Zr 21%"}, {"frequency_cm-1": 164, "symmetry": "Eg", "relative_intensity": null, "raman_active": true, "kinetic_energy": "Zr 68%, Ti 25%"}, {"frequency_cm-1": 236, "symmetry": "Ag", "relative_intensity": null, "raman_active": true, "kinetic_energy": "O 100%", "motion": "turns TiO₄ groups"}, {"frequency_cm-1": 249, "symmetry": "Eg", "relative_intensity": null, "raman_active": true, "kinetic_energy": "O 47%, Ti 29%, Zr 25%"}, {"frequency_cm-1": 256, "symmetry": "Au (∥ c)", "relative_intensity": 17, "raman_active": false, "kinetic_energy": "O 50%, Zr 44%", "motion": "stretches Zr–O"}, {"frequency_cm-1": 259, "symmetry": "Bg", "relative_intensity": null, "raman_active": true, "kinetic_energy": "Zr 72%, O 26%"}, {"frequency_cm-1": 274, "symmetry": "Eu (⊥ c)", "relative_intensity": 27, "raman_active": false, "kinetic_energy": "Zr 46%, Ti 27%, O 27%", "motion": "stretches Zr–O"}, {"frequency_cm-1": 295, "symmetry": "Bu", "relative_intensity": null, "raman_active": false, "kinetic_energy": "O 100%", "motion": "turns TiO₄ groups"}, {"frequency_cm-1": 330, "symmetry": "Ag", "relative_intensity": null, "raman_active": true, "kinetic_energy": "O 100%", "motion": "bends TiO₄ groups"}, {"frequency_cm-1": 373, "symmetry": "Bg", "relative_intensity": null, "raman_active": true, "kinetic_energy": "O 67%, Ti 28%", "motion": "bends TiO₄ groups"}, {"frequency_cm-1": 400, "symmetry": "Eu (⊥ c)", "relative_intensity": 52, "raman_active": false, "kinetic_energy": "O 92%", "motion": "turns TiO₄ groups"}, {"frequency_cm-1": 406, "symmetry": "Eg", "relative_intensity": null, "raman_active": true, "kinetic_energy": "O 66%, Ti 29%", "motion": "bends TiO₄ groups"}, {"frequency_cm-1": 464, "symmetry": "Eg", "relative_intensity": null, "raman_active": true, "kinetic_energy": "O 95%", "motion": "stretches Zr–O"}, {"frequency_cm-1": 487, "symmetry": "Au (∥ c)", "relative_intensity": 31, "raman_active": false, "kinetic_energy": "O 80%, Ti 19%", "motion": "bends TiO₄ groups"}, {"frequency_cm-1": 514, "symmetry": "Bg", "relative_intensity": null, "raman_active": true, "kinetic_energy": "O 98%", "motion": "bends TiO₄ groups"}, {"frequency_cm-1": 583, "symmetry": "Eu (⊥ c)", "relative_intensity": 100, "raman_active": false, "kinetic_energy": "O 64%, Ti 35%", "motion": "stretches Ti–O antisymmetrically"}, {"frequency_cm-1": 614, "symmetry": "Au (∥ c)", "relative_intensity": 12, "raman_active": false, "kinetic_energy": "O 89%", "motion": "stretches Ti–O antisymmetrically"}, {"frequency_cm-1": 625, "symmetry": "Bu", "relative_intensity": null, "raman_active": false, "kinetic_energy": "O 100%", "motion": "bends TiO₄ groups"}, {"frequency_cm-1": 695, "symmetry": "Eg", "relative_intensity": null, "raman_active": true, "kinetic_energy": "O 86%", "motion": "stretches Ti–O antisymmetrically"}, {"frequency_cm-1": 704, "symmetry": "Bg", "relative_intensity": null, "raman_active": true, "kinetic_energy": "O 77%, Ti 21%", "motion": "stretches Ti–O antisymmetrically"}, {"frequency_cm-1": 738, "symmetry": "Bu", "relative_intensity": null, "raman_active": false, "kinetic_energy": "O 100%", "motion": "stretches Ti–O symmetrically"}, {"frequency_cm-1": 778, "symmetry": "Ag", "relative_intensity": null, "raman_active": true, "kinetic_energy": "O 100%", "motion": "stretches Ti–O symmetrically"}]}, "structure": {"origin_choice": 2, "cell": {"a": 4.961, "c": 10.485}, "sites": [["Zr", "4a", 0, 0.25, 0.125], ["Ti", "4b", 0, 0.25, 0.625], ["O", "16f", 0.1858, 0.0157, 0.2888]], "relaxed_in": "r²SCAN", "starting_structure": "a calculated one from the Alexandria database"}, "ground_state": {"method": "r²SCAN", "program": "dft", "energy_above_hull_meV_per_atom": 13, "magnetic_order": "none"}, "notes_on_the_results": {"notes": ["The Born charges, as means over directions and each element's atoms, are 5.71 for Zr, 5.05 for Ti and −2.69 for O. A line's dipole needn't follow from the mean Born charges, since their principal values run from −4.11 to −1.54 for O.", "The remaining notes are on the crystal's structure and ground state.", "Another structure of this formula, one from Alexandria in space group P2/c, lies 8 meV per atom below the crystal."]}, "run_times": {"this_property": ["r²SCAN DFPT Γ-point phonons, permittivity and Born charges with their ground state (12 atoms, 75 k-points, further k-points of its own for the field's response): 12 s on 16 vCPUs (AMD EPYC)."]}}